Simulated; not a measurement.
{"formula": "BiInSe3", "space_group": "R3m", "property": "point defect", "of": {"defect": "Mg on In's site"}, "method": {"name": "r²SCAN+rVV10 supercell at one k-point, searched from several starting structures in PBEsol, corrected for its size, and set against HSE06's band edges", "program": "VASP 6.6.1, with our DFT code for the band edges and the permittivity, and pydefect 0.10.1 for the correction", "known_error": "Twenty-four acceptors' levels were 0.26 eV from measured ones on average, and mostly too deep; formation energies were 0.5 eV off for Schottky and Frenkel pairs, nearly all in halides, and a like calculation of neutral oxygen vacancies was 0.8 eV off."}, "notes": ["Charges from +1 to −1 were calculated, in a supercell of 50 atoms whose images lie 10.7 Å apart. There, at one mean-value k-point, away from Γ, VASP relaxed seven defect structures with PBEsol, and then, with r²SCAN+rVV10, the best at each charge that the defect held. A relaxation stops, often at its first step in the second functional, once it is predicted to gain under 4 meV more in the first or 8 meV in the second, and that gain is counted. One that runs out of steps may have up to 50 meV left. The size correction (after Kumagai and Oba) uses a static permittivity of 13 to 53 by axis.", "Only the nearest neighbours are listed, so longer bonds may be left out.", "The remaining notes are on the crystal's structure and ground state.", "The ground state's two gaps alone don't show whether spin–orbit coupling has inverted the bands.", "Without spin–orbit coupling, the gap in r²SCAN+rVV10 of a compound of Pb, Bi or Po can be far wider than the real one, as it is in PbTe and Bi₂Te₃.", "With spin–orbit coupling a gap in r²SCAN+rVV10 is usually too narrow, unless the bands are inverted, so it needn't be nearer the real one than the gap without."], "values": {"host_band_gap_eV": 1.22, "stable_charges": [0, -1], "transition_levels": [{"charges": "0/-1", "above_valence_band_eV": 0.01, "below_conduction_band_eV": 1.21, "kind": "shallow acceptor"}], "formation_energy_with_fermi_level_at_valence_band_top_eV": {"+1": 1.29, "0": 0.91, "-1": 0.92}, "formation_energy_with_fermi_level_in_mid_gap_eV": 0.31, "growth_for_these_energies": {"favours_the_defect": "most", "chemical_potentials_from_elements_at_0_K_eV": {"Mg": -3.03, "In": -1.69}, "in_equilibrium_with": ["elemental Se", "solid Bi₂Se₃ from the Materials Project", "solid MgIn₂Se₄ from the Materials Project"]}}, "structure": {"cell": {"a": 4.046, "c": 28.743}, "sites": [["Bi", "3a", 0, 0, 0], ["In", "3a", 0, 0, 0.2021], ["Se", "3a", 0, 0, 0.3886], ["Se", "3a", 0, 0, 0.5968], ["Se", "3a", 0, 0, 0.8232]], "relaxed_in": "r²SCAN+rVV10", "starting_structure": "a calculated one from the Materials Project"}, "ground_state": {"method": "r²SCAN+rVV10", "program": "our DFT code", "energy_above_hull_meV_per_atom": 4, "magnetic_order": "none"}, "notes_on_the_results": {"notes": ["Aligned by the mean electrostatic potential, HSE06's valence-band top lies 0.16 eV below r²SCAN+rVV10's, and its conduction-band bottom 0.03 eV above r²SCAN+rVV10's, whose gap is 1.03 eV with the supercell's settings. These values leave out spin–orbit coupling, which narrows the ground state's gap by 0.51 eV. Unless it is said below, a deep level stays put while those edges move, so its depth changes by that edge's shift.", "The level (0/−1) is shallow: no deeper state of its hole was found by a search that began in PBEsol, and a hydrogen-like model with a calculated band mass of 0.61 free-electron masses binds it by under 0.01 eV. No positive state was found to be stable in the gap (though the crossing (+1/−1) lies only 0.19 eV inside the valence band).", "At a charge of −1, it has 6 Se at 2.64 to 2.94 Å, where In had 6 Se at 2.68 to 2.93 Å.", "At a charge of +1 it or the atoms near it can rearrange, but the best such structure that was found misses being stable by 0.38 eV where it comes nearest: it has 6 Se at 2.62 to 2.98 Å, where In had 6 Se at 2.68 to 2.93 Å, and lies 0.4 Å off the site, and 2 Se atoms have moved 0.8 Å off their sites.", "These energies put the crystal 4 meV per atom above its competing phases of other formulas, which is within the functional's error, so it is taken as level with them, which narrows the chemical potentials' range or fixes them.", "With the Fermi level less than 0.30 eV below the conduction-band bottom its energy is below zero, so it would form until it had pushed the Fermi level back."]}, "run_times": {"this_property": ["Our DFT code, r²SCAN single point, 2 runs (5 atoms): 8 s (100 k-points) and 16 s (392 k-points) on 4 vCPUs (AMD EPYC).", "Our DFT code, r²SCAN single point with band energies, 3 runs (5 atoms): from 7 s (144 k-points, bands at 4 k-points) to 13 s (100 k-points, bands at 33 k-points) on 4 vCPUs (AMD EPYC), summing to 32 s.", "Our DFT code, HSE06 single point with band energies (5 atoms, 121 k-points, bands at 7 k-points): 2.3 min on 16 vCPUs (AMD EPYC).", "Our DFT code, r²SCAN DFPT Γ-point phonons, permittivity and Born charges with their ground state (5 atoms, 200 k-points, further k-points of its own for the field's response): 36 s on 16 vCPUs (AMD EPYC).", "pydefect, finite-size charge corrections, 6 runs: 2 s each on 4 vCPUs (AMD EPYC), summing to 12 s.", "Its runs, timed or not, include those on the perfect crystal, and any on an element, but not those behind its hull of competing phases."]}}